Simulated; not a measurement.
{"formula": "Sr2ZnAsN", "space_group": "P2_1/m", "property": "elastic stiffness", "method": {"name": "r²SCAN, from the stresses under strains of about 1% with the atoms relaxed, at 0 K", "program": "dft", "known_error": "In our tests of r²SCAN on semiconductors and insulators without moments, the bulk modulus was typically 6% from the measured one (167 crystals), and the shear modulus 4%, mostly too high (57)."}, "notes": ["The constants are the independent ones, in Voigt's notation, with x along a and y in the plane of a and b.", "The first three moduli are a polycrystal's, as Hill's means of Reuss's and Voigt's bounds, and they give the sound speeds and the Debye temperature. The hydrostatic bulk modulus is a single crystal's, in the limit of zero pressure. The minimum conductivity is Cahill's estimate of what vibrations alone would carry in the same solid fully disordered, at high temperature, and isn't the crystal's.", "An elastically stable crystal can still have unstable vibrations."], "values": {"bulk_modulus_GPa": 56.4, "shear_modulus_GPa": 35.5, "young_modulus_GPa": 88.0, "poisson_ratio": 0.24, "elastically_stable": true, "elastic_constants_GPa": {"C11": 101, "C12": 32.5, "C13": 34.7, "C22": 139, "C23": 25.7, "C33": 91.7, "C44": 34.6, "C55": 30.8, "C66": 36.4, "C15": 4.5, "C25": 1.6, "C35": 7.3, "C46": 3.8}, "density_g_per_cm3": 4.84, "hydrostatic_bulk_modulus_GPa": 55.4, "bulk_modulus_bounds_GPa": [55.4, 57.4], "shear_modulus_bounds_GPa": [34.7, 36.2], "universal_anisotropy_index": 0.26, "bulk_over_shear_modulus": 1.59, "young_moduli_along_x_y_z_GPa": [83.7, 125, 77.0], "linear_compressibilities_along_x_y_z_per_TPa": [5.99, 4.43, 7.63], "longitudinal_sound_speed_km_per_s": 4.63, "transverse_sound_speed_km_per_s": 2.71, "mean_sound_speed_km_per_s": 3.0, "debye_temperature_K": 316, "minimum_lattice_thermal_conductivity_W_per_m_K": 0.7}, "structure": {"cell": {"a": 6.885, "b": 4.024, "c": 8.589, "beta": 108.11}, "sites": [["Sr", "2e", 0.1851, 0.25, 0.3767], ["Sr", "2e", 0.2015, 0.25, 0.9665], ["Zn", "2e", 0.5355, 0.25, 0.751], ["As", "2e", 0.6789, 0.25, 0.3008], ["N", "2e", 0.8265, 0.25, 0.8278]], "relaxed_in": "r²SCAN", "starting_structure": "a calculated one from the Alexandria database"}, "ground_state": {"method": "r²SCAN", "program": "dft", "energy_above_hull_meV_per_atom": 0, "magnetic_order": "none"}, "notes_on_the_results": {"notes": ["The remaining notes are on the crystal's structure and ground state.", "At its size, the gap in r²SCAN is typically 20 to 40% too narrow, by our tests, and can be under half the real one."]}, "run_times": {"this_property": ["r²SCAN relaxation in a fixed cell for the elastic constants, 9 runs (10 atoms, 96 k-points): from 8 s (3 steps) to 25 s (4 steps) on 16 vCPUs, summing to 2.4 min."]}}